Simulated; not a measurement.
{"step": "CH3CH2I* → CH3CHI* + H*", "covered_by": "CH2CHCH2*, 3 in the cell, or 2.9 a nm²", "face": "Ir(111)", "about": "Part of a network of reactions for the thermal atomic layer deposition of Ir on itself. The slab was cut from the crystal at rev-vdW-DF2's lattice (a = 3.859 Å), and is 11.1 Å thick, with its lowest 67% of atoms held. In rev-vdW-DF2's tests of this slab with Cl, CO and an adatom, a finer k-mesh than the energies' moved an energy of adsorption by up to 0.02 eV (1.0%), a wider cell (where the site was the same) by 0.05 eV (2.3%), and more held layers by 0.06 eV (2.9%), where the percentages are of those energies' mean size.", "method": "Plane-wave PAW DFT in our DFT code. rev-vdW-DF2 made the structures and vibrations, from starts that learned potentials proposed, and r²SCAN+rVV10, optB88-vdW and RPBE are single points on those structures. optB88-vdW is close kin to rev-vdW-DF2, so their agreement shows little. RPBE has no dispersion, so it binds large fragments too weakly, to the slab and to each other. A star marks what is adsorbed. Energies are electronic, with no zero-point energy unless they say so. PET-MAD ran with D3 dispersion. The slab is Ir96, with its lowest 64 atoms held, in a cell of 1.03 nm² by 30 Å, with a dipole correction. Its k-mesh is 2×2 shifted for structures and 3×3 shifted for energies, which are extrapolated from a Gaussian smearing of 0.2 eV. Each energy had a search for lower electronic states. rev-vdW-DF2's also tested for a magnet, and the other methods have spin only where it found one. In a bond or a structure the slab's atoms are marked (s) and the layer's (l), and z is from the slab's highest atom under the layer alone. Atoms count as bonded within 1.22 times the sum of their covalent radii plus 0.1 Å, and hollows of different stacking aren't told apart. Wavenumbers are with the slab held still, so by the reduced mass the stretch of a bond to one of its atoms is too low, by up to about half where that atom is much the lighter. The layer is held still too, so the stretch of a heavy atom's bond to one of its light atoms can be several times too low. The layer's copies are spectators, and whatever the equation names is added to them. Every structure has that same count, which stay whole on the slab but are arranged anew, and its energy is taken against the layer alone, as its own search arranged it, which needn't be the lowest way. What is added can squeeze the spectators into the rest of a small cell, which can cost more than on a wide face at this coverage. Only a metal atom that is added, bare or in a complex, may bond to spectators, and not if one of its ligands is their like. Any other bond to one counts as another species, and so as another step. Whether such a layer would form, or last at a process's temperature, isn't tested here. Each reactant and product is at its lowest found, in a cell of its own with the whole layer.", "the_layer_alone_in_rev-vdW-DF2": {"copies_by_their_bonds": {"C to 1 Ir (×3)": 3}}, "search": "The learned potential PET-MAD began 18 scans and 40 guesses with the bonds half made, tried tops in 96 further arrangements of the spectators, and refined the lowest. DFT tried 3 of its lowest paths, and a lower one may exist. Moves between sites, of the spectators too, are taken to be faster than the step.", "known_errors": ["Against 15 barriers of small molecules on Ru, Rh, Ir and NiAl, derived from measurements (three are those of functionals that match molecular beams, one of them RPBE), the mean absolute error was 0.41 eV (46% of the mean size) in rev-vdW-DF2, 0.50 (55%) in r²SCAN+rVV10, 0.35 (39%) in optB88-vdW and 0.16 (18%) in RPBE. On average rev-vdW-DF2 put the 7 from the gas 0.56 eV (77%) too low, the 5 splittings on the surface 0.29 eV (31%) too low and the 3 recombinations 0.28 eV (22%) too high. In rev-vdW-DF2, 29 differences between them of over 0.2 eV (0.87 on average) were 58% off, and 86% had the right sign. So rev-vdW-DF2 missed our pass mark (0.2 eV and 25%, with differences under 50% off and 85% right in sign). RPBE met it. Trends between faces are barely tested. No measured case had a halogen, a precursor or a large ligand, or was on Mo or a silicide.", "That check is of clean faces. Among spectators only two values were checked, water's binding among O on Ru and CO's barrier to burning among O on Rh (with 0.44 of a layer, against the measured 0.5), and the mean absolute error was 0.18 eV (20% of the mean size) in rev-vdW-DF2, 0.33 (37%) in r²SCAN+rVV10, 0.18 (21%) in optB88-vdW and 0.27 (30%) in RPBE. These are too few for a pass.", "A lower arrangement may exist. A fragment that is no step's reactant has seldom had such a start.", "Of 161 random states and tops on covered faces, a search twice as long from another seed found one lower by over 0.1 eV for 29 (18%), by 1.12 eV at most, and only a higher one for 25. It found one for 1 of the 2 that had none.", "In 14 random cases with no spin in the narrower cells, VASP's r²SCAN+rVV10 gave the saddles' heights over their two ends within 0.008 eV of this program's on average (1.0% of their mean size), and 0.04 eV at worst."], "outcome": "The top is a saddle that was converged on DFT's forces, with a negative curvature along its mode. DFT relaxations from its two sides gave the structures before and after it. Those could stop at 0.05 eV/Å, so either may be a shelf and no true minimum.", "top_above_the_reactants_eV": {"covered": {"rev-vdW-DF2": 0.99, "r²SCAN+rVV10": 0.98, "optB88-vdW": 1.11, "RPBE": 1.37, "range": "0.39 eV, 35% of their mean size (0.13 eV without RPBE)"}, "clean": {"rev-vdW-DF2": 0.8, "r²SCAN+rVV10": 0.77, "optB88-vdW": 0.83, "RPBE": 0.98}}, "top_above_the_free_molecule_eV": {"covered": {"rev-vdW-DF2": 0.16, "r²SCAN+rVV10": -0.02, "optB88-vdW": 0.31, "RPBE": 2.16, "range": "2.18 eV, 329% of their mean size (0.33 eV without RPBE)", "signs": "too near zero to tell"}, "clean": {"rev-vdW-DF2": -0.37, "r²SCAN+rVV10": -0.64, "optB88-vdW": -0.3, "RPBE": 0.83}}, "top_above_the_products_eV": {"covered": {"rev-vdW-DF2": 1.11, "r²SCAN+rVV10": 1.27, "optB88-vdW": 1.14, "RPBE": 0.99, "range": "0.28 eV, 25% of their mean size (0.16 eV without RPBE)"}}, "reaction_energy_eV": {"covered": {"rev-vdW-DF2": -0.13, "r²SCAN+rVV10": -0.3, "optB88-vdW": -0.03, "RPBE": 0.38, "range": "0.68 eV, 324% of their mean size (0.27 eV without RPBE)", "signs": "differ, but only by RPBE's"}}, "rise_of_the_top_from_the_clean_face_eV": {"rev-vdW-DF2": 0.53, "r²SCAN+rVV10": 0.62, "optB88-vdW": 0.61, "RPBE": 1.32, "range": "0.79 eV, 103% of their mean size (0.09 eV without RPBE)", "signs": "agree"}, "rates": {"about": "By transition-state theory, at kT/h over the highest in free energy of the top and the two sides, with no tunnelling, diffusion or count of equivalent paths. Where two fragments meet, a constant is per site, and is to be multiplied by both coverages. The adsorbate's atoms vibrate harmonically on a rigid slab, with imaginary modes and those under 50 cm⁻¹ raised to that, which understates the entropy of what is loosely bound. They leave out the layer's own vibrations and the entropy of its arrangements.", "°C": [200, 300, 400], "forward": {"rev-vdW-DF2_zero_point_change_to_the_top_eV": -0.11, "rev-vdW-DF2_prefactor_over_the_top_at_300_°C_per_s": "8.4e+11", "log10_rate_constant_per_s": {"rev-vdW-DF2": [2.5, 4.2, 5.4], "r²SCAN+rVV10": [2.7, 4.3, 5.5], "optB88-vdW": [1.2, 3.1, 4.4], "RPBE": [-1.5, 0.9, 2.5], "range": [4.2, 3.4, 3.0], "range_without_RPBE": [1.5, 1.2, 1.1]}}, "backward": {"rev-vdW-DF2_zero_point_change_to_the_top_eV": -0.02, "rev-vdW-DF2_prefactor_over_the_top_at_300_°C_per_s": "1.5e+13", "log10_rate_constant_per_s": {"rev-vdW-DF2": [1.5, 3.5, 5.0], "r²SCAN+rVV10": [-0.2, 2.2, 3.8], "optB88-vdW": [1.2, 3.3, 4.8], "RPBE": [2.8, 4.7, 6.0], "range": [3.0, 2.5, 2.2], "range_without_RPBE": [1.7, 1.3, 1.2]}}, "from_the_gas": {"about": "Of an ideal gas that is trapped at every collision, and then either leaves or takes this step, on 15 sites a nm². It assumes a free way to where the path begins, which may be a ready hole in the layer, so the real chance may be orders of magnitude lower.", "collisions_per_site_and_s_at_10_Pa": [6500.0, 5900.0, 5400.0], "log10_chance_per_collision_if_the_way_in_is_free": {"rev-vdW-DF2": [-5.8, -5.5, -5.2], "r²SCAN+rVV10": [-3.8, -3.9, -3.9], "optB88-vdW": [-7.3, -6.7, -6.3], "RPBE": [-27.0, -23.0, -20.1], "range": [23.2, 19.1, 16.2], "range_without_RPBE": [3.5, 2.8, 2.4]}}}, "in_rev-vdW-DF2": {"apart": {"CH3CH2I*": "I to 1 Ir", "CH3CHI*": "C to 1 Ir; I to 1 Ir", "H*": "H to 1 Ir"}, "along_the_path": {"before": {"eV_against_the_top_on_the_structures_mesh": -0.94, "parting_C5–H6_Å": 1.1, "bonded": "I to 1 Ir"}, "top": {"eV_against_the_top_on_the_structures_mesh": 0.0, "parting_C5–H6_Å": 1.3, "bonded": "C to 1 Ir; H to 1 Ir; I to 1 Ir"}, "after": {"eV_against_the_top_on_the_structures_mesh": -0.87, "parting_C5–H6_Å": 2.36, "bonded": "C to 1 Ir; H to 3 Ir; I to 1 Ir"}}, "at_the_top": {"bonds_to_the_slab_Å": {"C5–Ir(s)": [2.4], "H6–Ir(s)": [1.69], "I8–Ir(s)": [2.62]}, "own_bonds_Å": {"C1–H2": 1.1, "C1–H3": 1.1, "C1–H4": 1.1, "C1–C5": 1.51, "C5–H6": 1.3, "C5–H7": 1.1, "C5–I8": 2.25}, "bader_charge_e": 0.19, "bader_charges_e": {"C1": 0.03, "H2": 0.01, "H3": 0.03, "H4": 0.02, "C5": -0.22, "H6": 0.06, "H7": 0.05, "I8": 0.22}, "work_function_eV": {"the_layer_alone": 4.14, "with_it": 4.05}, "wavenumbers_cm-1": "344i 35 79 105 119 167 233 284 404 503 894 936 1006 1049 1130 1200 1348 1412 1423 1836 2930 2989 3002 3007", "to_the_nearest_spectators_Å": ["H7–H(l) 1.96", "I8–H(l) 2.89", "I8–H(l) 2.94"], "structure_Å": "C1 0.00 0.00 3.07; H2 0.22 -0.40 4.07; H3 -0.62 -0.73 2.52; H4 -0.59 0.92 3.20; C5 1.27 0.30 2.31; H6 0.89 1.16 1.41; H7 1.94 0.99 2.85; I8 2.52 -1.57 2.43; Ir(s) 1.30 0.49 -0.08; Ir(s) 2.69 -1.84 -0.17; H(l) 3.06 2.55 2.46; H(l) 3.61 -4.25 2.46; H(l) 5.45 -1.87 2.50"}}, "notes": ["In RPBE the reactant lies above the free molecule at this structure, so barriers and rates from that state mean little there."], "doubts": ["The barrier to getting through the layer from the gas has no estimate here, and may be what limits this step."], "run_times": ["a search for a fragment's layers with the learned potential PET-MAD (152 atoms): 3,305 s on 16 vCPUs (AMD EPYC).", "anneals by molecular dynamics, and relaxations with a learned potential, and not DFT (120 atoms): 92 s on one shared H100.", "relaxations with a learned potential, and not DFT (120 atoms): 2 s on one shared H100.", "rev-vdW-DF2 relaxation of a slab in our DFT code, 5 runs (120 atoms): 122 to 184 s each on 16 vCPUs (AMD EPYC, Intel Xeon).", "rev-vdW-DF2 single point on a slab in our DFT code, with a search for lower electronic states, 3 runs (120 to 128 atoms): 51 to 1,159 s each on 16 vCPUs (AMD EPYC, Intel Xeon).", "a search for a fragment's poses with the learned potential PET-MAD (104 atoms): 431 s on 16 vCPUs (AMD EPYC).", "a search for a step's saddles with the learned potential PET-MAD, 2 runs (104 to 128 atoms): 2,340 to 2,983 s each on 16 vCPUs (AMD EPYC).", "a search for a fragment's poses among spectators with the learned potential PET-MAD (128 atoms): 602 s on 16 vCPUs (Intel Xeon).", "rev-vdW-DF2 search for a saddle and its ends in our DFT code, with the learned potential PET-MAD choosing the steps (128 atoms): 1,539 s on 16 vCPUs (AMD EPYC).", "r²SCAN+rVV10 single point on a slab in our DFT code, with a search for lower electronic states, 2 runs (120 to 128 atoms): 239 to 344 s each on 16 vCPUs (AMD EPYC).", "optB88-vdW single point on a slab in our DFT code, with a search for lower electronic states, 2 runs (120 to 128 atoms): 108 to 172 s each on 16 vCPUs (AMD EPYC, Intel Xeon).", "RPBE single point on a slab in our DFT code, with a search for lower electronic states, 2 runs (120 to 128 atoms): 60 to 114 s each on 16 vCPUs (AMD EPYC, Intel Xeon).", "rev-vdW-DF2 force constants of an adsorbate by finite differences in our DFT code, 2 runs (128 atoms): 794 to 929 s each on 16 vCPUs (AMD EPYC)."]}